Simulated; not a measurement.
{"what": "the Al 2p, Zn 2p and O 1s XPS lines at a defect", "defect": "a vacancy of O", "place": "0.4 Å into the amorphous Al₂O₃ from interface 2, amorphous In₃GaZn₂O₈ over amorphous Al₂O₃", "stack": "amorphous Al₂O₃ on amorphous In₃GaZn₂O₈", "series": ["XPS lines: the O vacancy in a stack of amorphous Al₂O₃ on amorphous In₃GaZn₂O₈, by its depth at interface 2, amorphous In₃GaZn₂O₈ over amorphous Al₂O₃"], "model": "The clean cell has 270 atoms and is 11.0 × 11.0 Å in the plane. It repeats 15 Å of amorphous In₃GaZn₂O₈ and 12 Å of amorphous Al₂O₃, with no vacuum. The periodic stack has 15 Å of amorphous In₃GaZn₂O₈ and 12 Å of amorphous Al₂O₃, with two abrupt interfaces and no hydrogen. Both glasses were melted and quenched together, with walls to keep their cations from mixing, on the learned potential NEP89, and then annealed on the learned potential PET-MAD, while a restraint kept the layers from polarising along the normal. This one was chosen from 8 that r²SCAN relaxed, by their energies, gaps, built-in fields and odd coordinations. It was quenched as InGaZnO₄, and In then replaced half of the Ga, evenly in depth and on the sites with more neighbours. r²SCAN aged it by keeping whichever of 882 local disturbances lowered it, and relaxed its atoms and its period at a fixed area. The glass rearranged on that replacement, with atoms moving by up to 2.1 Å, so a site may have other neighbours than in the InGaZnO₄ stack. It is one model of many possible local structures.", "method": "XPS binding energies by ΔSCF in VASP 6.6.1, with plane waves to 420 eV and PAW potentials, in the screened hybrid HSE06, the meta-GGA r²SCAN and the GGA PBEsol, each self-consistent. A binding energy is the total energy with one core electron taken from one atom, less the ground state's, with the atoms held. The valence electrons relax about the hole. The hole is spherical and has no spin, and the other core electrons are frozen, so there are no multiplets, spin–orbit splittings, satellites or widths. The structures were relaxed beforehand in our DFT code's HSE06. The runs have the one k-point (¼, ¼, ¼). The electron leaves the cell, and the hole's periodic images are removed by this study's own solution of Komsa and Pasquarello's model, with the layers' calculated optical permittivities. That leaves a lone hole at its nearest interface, with the thick layer on each side going on for ever, and with any layer of under 8.5 Å between them as it is. No layer has free carriers. The defect has the lowest form that a search found near its site, from starts that were built by rule or proposed by learned potentials. It's named as it was built, and its bonds show what it became. Only a few of the added and near atoms have a hole. Most near ones were picked for a bond to an added atom or for the largest change of their potential in our DFT code, so they aren't typical. Each charge has the spin that a search for lower electronic states found in our DFT code, and keeps it with the hole. Of the charges that stayed at the defect, those given are up to three that HSE06 has lowest as the Fermi level crosses the upper half of the gap of amorphous In₃GaZn₂O₈, with the one at its top, and the neutral one of a bare O vacancy. None under −4 was tried, and those over +4 only for some impurities and added protons. The defect's own images are removed by that model too, with static permittivities, and its cell is lined up with the clean stack at the far atoms. The PAW files are Al_GW, Ga_d, In_d, O and Zn. VASP's warning from BRMIX comes once, as a charged cell's run starts from neutral atoms' densities, and is harmless there. Where mixing didn't settle, a run went on by direct minimisation, and any error from FEXCP is that first try's.", "known_errors": "Against measurements, this study's HSE06 values (r²SCAN's at metals) were off on average by 0.32 eV (28.4%) in 55 shifts of atoms at interfaces or defects (with the right sign in 50 of the 51 of 0.3 eV or more), 0.33 eV (12.1%) in 16 shifts between layers (with the right sign in 16 of the 16 of 0.3 eV or more) and 0.42 eV (42% of a typical shift of 1 eV) in 38 lines counted from another element's or from a metal's Fermi level. Our marks are 25% with nine right signs in ten for each of the first two groups, and 0.5 eV for the third. By those, the first misses. Without GeO₂'s values, whose miss led us to change Ge's PAW file, the first group was 0.29 eV (26.6%) off, and the first misses. 49 more measured values have no calculated one. A measured peak's assignment to a bonding is itself often inferred, and some were measured on another shell, as Ga's and Ge's 3d. Of the shifts in the first two groups, O's 12 were 0.50 eV (32.1%) off. As a test of the frozen core, HSE06's shifts between gas molecules were set against all-electron ΔSCF in PySCF: Al 2p was, on average over 2 shifts, 0.15 eV (12%) off; Zn 2p was, on average over 2 shifts, 0.07 eV (5%) too small; O 1s was, on average over 15 shifts, 0.02 eV (1%) off. In r²SCAN, a cell of twice the area moved six shifts in three clean stacks by up to 0.04 eV (4% of a shift of 1 eV), and a 4 × 4 mesh of k-points by up to 0.01. A shift between two layers includes this model's interface dipole. Its error can only be judged from the band offsets, which have the functional's own error too. Over this study's defects the size checks average 0.02, 0.03 and 0.07 eV at charges 0, ±1 and ±2 (about 9, 3 and 6% of the initial-state changes), though far-reaching forms have none. At ±3 and ±4, where few have one, the correction for the defect's images averages 0.4 eV (25%). No higher charge has one, so those are the least sure. ", "notes": ["With the defect in charge +2, 11 bonds beyond the defect's own atoms have formed or broken, so the changes include a rearrangement of the stack."], "conventions": "A shift is positive where the binding energy is higher, and counts from a layer's mean line in the clean stack: Al 2p and O 1s from that of the amorphous Al₂O₃ and Zn 2p and O 1s from that of the amorphous In₃GaZn₂O₈. A mean line is that of the layer's regular inner atoms, with their mean initial state and the mean screening of up to three of them. A shift's initial-state part is that of the core's Kohn–Sham level in the ground state, and its final-state part is the rest, which comes from how the hole is screened. Where both layers have an element, each atom's shift counts from the layer in which it lies. No shift between the two layers is given, since this model's interface dipole is probably far from a real stack's. Each binding energy is calculated as a difference from the same line in a gas, and put on an absolute scale by the measured Al 2p at 79.33 eV in Al(C₅H₇O₂)₃ (as given in Schaaf, Lawrence Berkeley Laboratory preprint LBL-4176, 1975, on an old scale that is probably about 0.2 eV low), Zn 2p₃/₂ at 1029.1 eV in Zn (as given in J. Chem. Phys., 68, 696, 1978) and O 1s at 539.9 eV in H₂O (as given in Huang, J. Chem. Theory Comput., 20, 7990, 2024). A shift uses no measured value. The valence edge of amorphous In₃GaZn₂O₈ is its bulk's, at the layer's middle in the clean stack, in each functional's own bands, and a crystal's includes spin–orbit coupling. Its distance from this cell's last filled level is our DFT code's, with r²SCAN's for PBEsol. A measurement from the Fermi level is higher by that level's height over the edge. An IAO charge is an atom's charge in our DFT code's intrinsic atomic orbitals, in HSE06, without the hole. Atoms keep their numbers in the clean stack. A depth counts from the plane that divides two layers, which an interface's own atoms can lie on either side of. Interface 1 is amorphous In₃GaZn₂O₈ under amorphous Al₂O₃. Interface 2 is amorphous In₃GaZn₂O₈ over amorphous Al₂O₃. Added atoms follow the last. A change is an atom's binding energy with the defect, less its own in the clean stack. Places in Å count from the defect's centre, with z across the layers. In the model of the images the defect is three Gaussian charges of either sign, at that centre and 4 Å above and below it, which add up to its own and are fitted to the far atoms' levels. A size check is what a cell of twice the area, relaxed again, would add to a line's initial-state part, going by the potential at that atom in our DFT code's HSE06. The values don't include it.", "mean_lines_of_the_clean_stack": [{"line": "Zn 2p", "layer": "amorphous In₃GaZn₂O₈", "inner_atoms": 12, "of_which_a_hole_counts_in_the_mean": 3, "shift_eV": "the zero", "Zn 2p₃/₂ binding energy from the valence edge of amorphous In₃GaZn₂O₈, eV": {"HSE06": 1019.12, "r²SCAN": 1019.8, "PBEsol": 1019.92}, "standard_deviation_of_their_initial_state_shifts_in_PBEsol_eV": 0.19, "slope_of_the_layer's_initial_state_shifts_along_z_in_PBEsol_eV_per_nm": 0.07, "part of the line that is screening by the other layers, in the continuum model, eV": 0.03}, {"line": "O 1s", "layer": "amorphous In₃GaZn₂O₈", "inner_atoms": 47, "of_which_a_hole_counts_in_the_mean": 3, "shift_eV": "the zero", "O 1s binding energy from the valence edge of amorphous In₃GaZn₂O₈, eV": {"HSE06": 527.79, "r²SCAN": 528.61, "PBEsol": 528.94}, "standard_deviation_of_their_initial_state_shifts_in_PBEsol_eV": 0.36, "slope_of_the_layer's_initial_state_shifts_along_z_in_PBEsol_eV_per_nm": 0.07, "part of the line that is screening by the other layers, in the continuum model, eV": 0.03}, {"line": "Al 2p", "layer": "amorphous Al₂O₃", "inner_atoms": 25, "of_which_a_hole_counts_in_the_mean": 3, "shift_eV": "the zero", "Al 2p binding energy on a scale that puts the mean O 1s line of the amorphous Al₂O₃ at 531 eV, eV": {"HSE06": 74.49, "r²SCAN": 74.42, "PBEsol": 74.34}, "standard_deviation_of_their_initial_state_shifts_in_PBEsol_eV": 0.36, "slope_of_the_layer's_initial_state_shifts_along_z_in_PBEsol_eV_per_nm": 0.36, "part of the line that is screening by the other layers, in the continuum model, eV": -0.06}, {"line": "O 1s", "layer": "amorphous Al₂O₃", "inner_atoms": 37, "of_which_a_hole_counts_in_the_mean": 3, "shift_eV": "the zero", "standard_deviation_of_their_initial_state_shifts_in_PBEsol_eV": 0.4, "slope_of_the_layer's_initial_state_shifts_along_z_in_PBEsol_eV_per_nm": 0.36, "part of the line that is screening by the other layers, in the continuum model, eV": -0.06}], "the_same_atoms_in_the_clean_stack": [{"atom": "Al143", "place": "0.6 Å into the amorphous Al₂O₃ from interface 2", "bonds_angstrom": {"O96": 1.878, "O118": 1.883, "O136": 1.899, "O86": 1.913, "O92": 1.941, "O89": 2.252}, "iao_charge": 1.23, "Al 2p shift, eV": {"HSE06": 0.42, "r²SCAN": 0.42, "PBEsol": 0.35}, "parts_of_PBEsol's_shift_eV": {"initial_state": 0.58, "final_state": -0.23}}, {"atom": "Zn46", "place": "0.8 Å into the amorphous In₃GaZn₂O₈ from interface 2", "bonds_angstrom": {"O114": 1.944, "O65": 1.948, "O92": 2.136, "O136": 2.181}, "iao_charge": 1.54, "Zn 2p shift, eV": {"HSE06": 0.76, "r²SCAN": 0.76, "PBEsol": 0.69}, "parts_of_PBEsol's_shift_eV": {"initial_state": 0.36, "final_state": 0.33}}, {"atom": "O236", "place": "4.2 Å into the amorphous Al₂O₃ from interface 2", "bonds_angstrom": {"Al158": 1.733, "Al151": 1.812, "Al150": 2.068}, "bond_angles_degrees": [89, 96, 172], "iao_charge": -0.92, "O 1s shift, eV": {"HSE06": -0.55, "r²SCAN": -0.53, "PBEsol": -0.51}, "parts_of_PBEsol's_shift_eV": {"initial_state": -0.36, "final_state": -0.15}}, {"atom": "O92", "place": "0.6 Å into the amorphous Al₂O₃ from interface 2", "bonds_angstrom": {"Al187": 1.783, "Al143": 1.941, "In9": 2.128, "Zn46": 2.136}, "iao_charge": -0.94, "O 1s shift, eV": {"HSE06": 0.01, "r²SCAN": -0.03, "PBEsol": -0.01}, "parts_of_PBEsol's_shift_eV": {"initial_state": 0.68, "final_state": -0.69}}], "with_the_defect": [{"charge": "+2", "net_spin_moment_mu_B": 0, "Fermi levels at which our DFT code's HSE06 has it lowest of the charges that stayed at the defect, in eV over the valence edge of amorphous In₃GaZn₂O₈ where that layer comes nearest, in a gap of 2.26 eV": [0.0, 2.26], "place": "0.4 Å into the amorphous Al₂O₃ from interface 2", "new_bonds_angstrom": {"Zn46–O77": 2.26, "Zn55–O65": 1.93, "O73–Al151": 1.92, "O134–Al171": 2.13, "Al167–O200": 2.1, "Al185–O219": 2.02, "Al185–O236": 1.85}, "broken_bonds_angstrom": {"In9–O89": 2.69, "In22–O65": 3.63, "O97–Al187": 2.41, "O134–Al179": 2.45, "Al141–O219": 2.61, "Al151–O233": 2.59, "Al159–O249": 2.46, "Al184–O200": 2.6}, "atoms_with_a_hole": [{"atom": "Al143", "which": "2.4 Å from the defect's centre", "place": "0.7 Å into the amorphous Al₂O₃ from interface 2", "bonds_angstrom": {"O118": 1.847, "O89": 1.857, "O86": 1.886, "O96": 1.897, "O92": 1.913}, "iao_charge": 1.27, "Al 2p shift, eV": {"HSE06": 1.09, "r²SCAN": 1.04, "PBEsol": 0.94}, "parts_of_PBEsol's_shift_eV": {"initial_state": 1.17, "final_state": -0.23}, "change_eV": {"HSE06": 0.66, "r²SCAN": 0.62, "PBEsol": 0.6}, "parts_of_PBEsol's_change_eV": {"initial_state": 0.59, "final_state": 0.01}, "size_check_eV": -0.09}, {"atom": "Zn46", "which": "2.6 Å from the defect's centre", "place": "0.9 Å into the amorphous In₃GaZn₂O₈ from interface 2", "bonds_angstrom": {"O65": 1.921, "O114": 1.976, "O92": 2.182, "O77": 2.261}, "iao_charge": 1.54, "Zn 2p shift, eV": {"HSE06": 1.14, "r²SCAN": 1.1, "PBEsol": 0.99}, "parts_of_PBEsol's_shift_eV": {"initial_state": 0.67, "final_state": 0.32}, "change_eV": {"HSE06": 0.38, "r²SCAN": 0.34, "PBEsol": 0.3}, "parts_of_PBEsol's_change_eV": {"initial_state": 0.31, "final_state": -0.01}, "size_check_eV": -0.13}, {"atom": "O236", "which": "4.7 Å from the defect's centre", "place": "4.0 Å into the amorphous Al₂O₃ from interface 2", "bonds_angstrom": {"Al158": 1.83, "Al185": 1.854, "Al151": 1.931}, "bond_angles_degrees": [87, 120, 150], "iao_charge": -0.87, "O 1s shift, eV": {"HSE06": 1.02, "r²SCAN": 1.0, "PBEsol": 0.97}, "parts_of_PBEsol's_shift_eV": {"initial_state": 1.13, "final_state": -0.16}, "change_eV": {"HSE06": 1.56, "r²SCAN": 1.54, "PBEsol": 1.48}, "parts_of_PBEsol's_change_eV": {"initial_state": 1.49, "final_state": -0.01}, "size_check_eV": 0.1}, {"atom": "O92", "which": "2.5 Å from the defect's centre", "place": "0.6 Å into the amorphous Al₂O₃ from interface 2", "bonds_angstrom": {"Al187": 1.817, "Al143": 1.913, "In9": 2.163, "Zn46": 2.182}, "iao_charge": -0.93, "O 1s shift, eV": {"HSE06": 0.63, "r²SCAN": 0.56, "PBEsol": 0.53}, "parts_of_PBEsol's_shift_eV": {"initial_state": 1.32, "final_state": -0.79}, "change_eV": {"HSE06": 0.62, "r²SCAN": 0.6, "PBEsol": 0.54}, "parts_of_PBEsol's_change_eV": {"initial_state": 0.65, "final_state": -0.11}, "size_check_eV": -0.09}], "near_atoms_angstrom": {"O65": [0.39, -0.2, 1.71], "Zn55": [-1.43, -0.5, 1.14], "Al143": [0.67, 2.25, -0.37], "O92": [2.19, 1.09, -0.27], "Zn46": [2.26, -0.41, 1.31], "O208": [0.15, -2.42, -1.13], "O120": [-2.65, -0.24, -0.31], "O86": [0.43, 1.67, -2.15], "O118": [-1.14, 2.57, -0.51], "Al185": [0.44, -1.34, -2.6], "Al173": [-2.47, 0.05, -2.01], "O108": [-1.25, -0.84, -2.82], "O96": [1.04, 2.71, 1.43], "In19": [0.19, 1.46, 2.9], "O249": [2.15, -0.78, -2.32], "O116": [-1.94, 1.33, 2.28], "O114": [2.45, -2.24, 0.58], "O236": [0.99, -2.76, -3.66]}, "PBEsol's initial-state changes of the near atoms' lines, with no hole, eV": {"O65 1s": 0.32, "Zn55 2p": 0.54, "Al143 2p": 0.59, "O92 1s": 0.65, "Zn46 2p": 0.31, "O208 1s": 0.41, "O120 1s": 0.78, "O86 1s": 0.59, "O118 1s": 0.54, "Al185 2p": 0.67, "Al173 2p": 0.58, "O108 1s": 0.4, "O96 1s": 0.69, "In19 3d": 0.34, "O249 1s": 0.22, "O116 1s": 0.2, "O114 1s": 0.28}}, {"charge": "0", "net_spin_moment_mu_B": 0, "Fermi levels at which our DFT code's HSE06 has it lowest of the charges that stayed at the defect, in eV over the valence edge of amorphous In₃GaZn₂O₈ where that layer comes nearest, in a gap of 2.26 eV": "none", "place": "0.4 Å into the amorphous Al₂O₃ from interface 2", "new_bonds_angstrom": {"Zn46–Zn55": 2.57, "Zn46–Al185": 2.64}, "broken_bonds_angstrom": {"Zn46–O92": 2.49, "O97–Al187": 2.52, "Al165–O222": 2.73}, "atoms_with_a_hole": [{"atom": "Al143", "which": "2.3 Å from the defect's centre", "place": "0.7 Å into the amorphous Al₂O₃ from interface 2", "bonds_angstrom": {"O118": 1.852, "O89": 1.86, "O92": 1.867, "O96": 1.871, "O86": 1.927}, "iao_charge": 1.19, "Al 2p shift, eV": {"HSE06": 0.54, "r²SCAN": 0.51, "PBEsol": 0.45}, "parts_of_PBEsol's_shift_eV": {"initial_state": 0.74, "final_state": -0.29}, "change_eV": {"HSE06": 0.11, "r²SCAN": 0.1, "PBEsol": 0.1}, "parts_of_PBEsol's_change_eV": {"initial_state": 0.16, "final_state": -0.06}, "size_check_eV": -0.01}, {"atom": "Zn46", "which": "1.7 Å from the defect's centre", "place": "0.7 Å into the amorphous In₃GaZn₂O₈ from interface 2", "bonds_angstrom": {"O65": 1.927, "O114": 1.958, "Zn55": 2.573, "Al185": 2.638}, "iao_charge": 1.32, "Zn 2p shift, eV": {"HSE06": 0.8, "r²SCAN": 0.82, "PBEsol": 0.82}, "parts_of_PBEsol's_shift_eV": {"initial_state": 1.23, "final_state": -0.41}, "change_eV": {"HSE06": 0.03, "r²SCAN": 0.06, "PBEsol": 0.13}, "parts_of_PBEsol's_change_eV": {"initial_state": 0.87, "final_state": -0.74}, "size_check_eV": -0.07}, {"atom": "O236", "which": "5.0 Å from the defect's centre", "place": "4.3 Å into the amorphous Al₂O₃ from interface 2", "bonds_angstrom": {"Al158": 1.725, "Al151": 1.807, "Al150": 2.036}, "bond_angles_degrees": [90, 97, 172], "iao_charge": -0.91, "O 1s shift, eV": {"HSE06": -0.42, "r²SCAN": -0.41, "PBEsol": -0.38}, "parts_of_PBEsol's_shift_eV": {"initial_state": -0.25, "final_state": -0.13}, "change_eV": {"HSE06": 0.13, "r²SCAN": 0.13, "PBEsol": 0.13}, "parts_of_PBEsol's_change_eV": {"initial_state": 0.1, "final_state": 0.03}, "size_check_eV": -0.09}, {"atom": "O92", "which": "2.4 Å from the defect's centre", "place": "0.6 Å into the amorphous Al₂O₃ from interface 2", "bonds_angstrom": {"Al187": 1.773, "Al143": 1.867, "In9": 2.156}, "bond_angles_degrees": [89, 108, 129], "iao_charge": -0.94, "O 1s shift, eV": {"HSE06": -0.01, "r²SCAN": -0.06, "PBEsol": -0.06}, "parts_of_PBEsol's_shift_eV": {"initial_state": 0.72, "final_state": -0.78}, "change_eV": {"HSE06": -0.02, "r²SCAN": -0.03, "PBEsol": -0.05}, "parts_of_PBEsol's_change_eV": {"initial_state": 0.04, "final_state": -0.09}, "size_check_eV": -0.05}], "near_atoms_angstrom": {"Zn46": [1.12, -0.79, 1.05], "Al185": [0.18, -1.05, -1.4], "Zn55": [-1.43, -0.42, 1.0], "Al143": [0.61, 2.18, -0.3], "O92": [2.13, 1.1, -0.23], "O86": [0.35, 1.63, -2.13], "O120": [-2.8, 0.06, -0.26], "O108": [-1.21, -0.84, -2.49], "O249": [1.81, -0.76, -2.19], "O118": [-1.15, 2.7, -0.55], "O208": [0.2, -2.78, -1.11], "O65": [0.63, -0.66, 2.91], "O96": [0.84, 2.54, 1.52], "O116": [-1.82, 1.27, 2.26], "Al173": [-2.54, 0.13, -1.95], "O114": [2.25, -2.34, 0.68], "In19": [0.23, 1.39, 3.12], "O236": [0.98, -2.97, -3.9]}, "PBEsol's initial-state changes of the near atoms' lines, with no hole, eV": {"Zn46 2p": 0.87, "Al185 2p": 0.57, "Zn55 2p": 0.69, "Al143 2p": 0.16, "O92 1s": 0.04, "O86 1s": 0.34, "O120 1s": 0.17, "O108 1s": 0.25, "O249 1s": 0.47, "O118 1s": 0.2, "O208 1s": 0.05, "O65 1s": 0.13, "O96 1s": 0.24, "O116 1s": -0.05, "Al173 2p": 0.09, "O114 1s": 0.12, "In19 3d": 0.1}}], "agreement_of_the_functionals_on_the_changes": {"margin": 0.1, "all methods": {"on_each_atom's_sign": {"agree": 5, "disagree": 0, "too_close_to_tell": 3}, "on_each_pair's_order": {"agree": 23, "disagree": 0, "too_close_to_tell": 5}}, "r²SCAN against HSE06": {"on_each_atom's_sign": {"agree": 5, "disagree": 0, "too_close_to_tell": 3}, "on_each_pair's_order": {"agree": 23, "disagree": 0, "too_close_to_tell": 5}, "mean_difference": -0.0138, "mean_absolute_difference_as_percent_of_the_mean_size": 4.8, "mean_absolute_difference_in_changes_between_atoms_as_percent_of_their_mean_size": 4.6}, "PBEsol against HSE06": {"on_each_atom's_sign": {"agree": 5, "disagree": 0, "too_close_to_tell": 3}, "on_each_pair's_order": {"agree": 23, "disagree": 0, "too_close_to_tell": 5}, "mean_difference": -0.03, "mean_absolute_difference_as_percent_of_the_mean_size": 12.5, "mean_absolute_difference_in_changes_between_atoms_as_percent_of_their_mean_size": 11.9}}, "median minutes for one hole on 32 CPUs, with each functional starting from the last one's orbitals": {"PBEsol": 5.6, "r²SCAN": 5.5, "HSE06": 52.4}, "run_times": ["single points of the ground state in VASP, in PBEsol, then r²SCAN, then HSE06, 3 runs (269 to 270 atoms): 3,428 to 5,388 s each on 32 vCPUs (AMD EPYC).", "single points with a core hole in VASP, in PBEsol, then r²SCAN, then HSE06, 23 runs (269 to 270 atoms): 2,311 to 5,355 s each on 32 vCPUs (AMD EPYC, Intel Xeon)."]}